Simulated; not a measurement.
{"formula": "YMgZn2", "space_group": "Fm-3m", "property": "relaxed structure and formation energy", "method": {"name": "r²SCAN", "program": "dft", "known_error": "On alloys and other crystals with few anions or none in our tests, it missed measured formation enthalpies by 0.05 eV per atom and volumes by 1.5% on average. Its competing phases and elements may have used one too. Put on one zero, their energies agreed within 0.13 meV per atom in nine of ten, but about one magnetic run in fifty ended in another state."}, "notes": ["A learned potential took the relaxation's first steps, and DFT finished it. No distortion of lower symmetry was looked for, except any that an order of spins or orbitals brings, so the crystal may be unstable against one.", "The hull is built from a list of measured and predicted phases of these elements, in the same method. Most of those were relaxed by a learned potential and then loosely by DFT, which in a few left the potential's cell as it was.", "In our tests the cohesive energies of 22 transition metals missed by 0.4 eV per atom on average, and a compound carries its elements' errors in proportion.", "The states at the Fermi level are averaged over about 0.1 eV.", "The formation energy is relative to hcp Y (ferromagnetic in r²SCAN, unlike the real metal; the moments lower that metal by about 40 meV per Y atom), hcp Mg and hcp Zn.", "Our list of phases has no other structure of this formula, so none was compared.", "The relaxed crystal is itself among the listed phases, one from the Materials Project."], "values": {"formation_energy_eV_per_atom": -0.361, "energy_above_hull_meV_per_atom": 0, "cohesive_energy_eV_per_atom": 2.55, "band_gap_eV": 0.0, "states_at_fermi_level_per_eV_per_atom": 0.31, "unenhanced_sommerfeld_coefficient_mJ_per_K2_per_mol_of_atoms": 0.74, "density_g_per_cm3": 5.18, "volume_Å3_per_atom": 19.56, "magnetic_order": "none", "dimensions_of_bonding": 3, "is_polar": false, "nearest_neighbours_Å": {"Mg–Zn": 2.94, "Y–Zn": 2.94}, "neighbours": {"Y": "8 Zn at 2.94 Å and 6 Mg at 3.39 Å", "Mg": "8 Zn at 2.94 Å and 6 Y at 3.39 Å", "Zn": "4 Y at 2.94 Å and 4 Mg at 2.94 Å"}, "shortest_distances_of_other_pairs_Å": {"Zn–Zn": 3.39}, "lowest_mixture_of_other_formulas": [{"formula": "YZn2", "space_group": "Imma", "share_of_atoms": 0.75, "formation_energy_eV_per_atom": -0.453, "structure_is_by_analogy": true}, {"formula": "Mg", "share_of_atoms": 0.25}], "energy_above_that_mixture_meV_per_atom": -21}, "structure": {"cell": {"a": 6.789}, "sites": [["Y", "4a", 0, 0, 0], ["Mg", "4b", 0.5, 0.5, 0.5], ["Zn", "8c", 0.25, 0.25, 0.25]], "relaxed_in": "r²SCAN", "before_relaxation": {"source": "a calculated one from the Materials Project", "space_group": "Fm-3m", "cell": {"a": 6.788}, "sites": [["Y", "4a", 0, 0, 0], ["Mg", "4b", 0.5, 0.5, 0.5], ["Zn", "8c", 0.25, 0.25, 0.25]]}}, "notes_on_the_results": {"notes": ["No lower state came from starting with parallel spins."]}, "run_times": {"relaxation_and_ground_state": ["The learned potential PET-MAD, first guess at the structure, which DFT may not use (4 atoms): 10 s on 4 vCPUs (AMD EPYC).", "r²SCAN single point, 4 runs (4 atoms): from 5 s (432 k-points, light settings) to 6 s (432 k-points, spin-polarised, light settings) on 4 vCPUs (AMD EPYC), summing to 23 s.", "r²SCAN relaxation, 2 runs (4 atoms, 4 steps): 8 s (8×8×8 k-mesh) and 12 s (14×14×14 k-mesh) on 4 vCPUs (AMD EPYC).", "r²SCAN single point with band energies (4 atoms, 8×8×8 k-mesh, bands at 108 k-points): 7 s on 4 vCPUs (AMD EPYC).", "Together these used 4.0 vCPU-minutes."]}}